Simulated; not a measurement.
{"film": "amorphous In–Ga–Zn oxide (In:Ga:Zn = 1:2:1)", "defect": "one added H", "method": "Plane-wave PAW DFT in VASP 6.6.1, with the potentials In_d, Ga_d_GW, Zn, O and H, at 450 eV, in a periodic amorphous cell of about 72 metal atoms, made self-consistent at the one k-point (¼, ¼, ¼). Each run begins with a rough one in PBEsol, which in a charged cell gives a BRMIX warning, as it starts from neutral atoms. Every run is a single point at a structure that r²SCAN relaxed in our DFT code, in a cell that a learned potential had quenched. A defect's structure is a minimum from a search about one site. It needn't be the lowest there, nor its charge the stable one. The cell has one defect for about 100 O, and a uniform background cancels any charge. Its O are matched to the perfect film's by the least movement, which also names any vacant site, and a distance from the defect is from the nearest of that site and its H. r²SCAN and LAK are meta-GGAs, and HSE06 is a screened hybrid. A quadrupole coupling, as NMR sees it, is C_Q = eQV_zz/h, where V_zz is the largest principal value in size of the electric field gradient at the nucleus, with the atoms at rest and no spin. η is that tensor's asymmetry, from 0 to 1, and near 1 the sign of C_Q means little. Q is 2.85783 for ²H, −25.58 for ¹⁷O, 772 for ¹¹⁵In, 107 for ⁷¹Ga and 122 for ⁶⁷Zn, in mb (Pyykkö, Mol. Phys. 116, 1328, 2018), the last good to 8%. The cores are frozen, so their polarisation is left out. The atoms described are any H, any hydroxyl's O, the nearest metal to any H on metal and, where electrons are trapped, the nearby metal or pair of metals whose spheres gain most s electrons in r²SCAN. Beside an H, those must also match the metals that hold the electrons in our DFT code. If that leaves no O or no metal, the most changed one is added, which is that within 4 Å whose 1s level the defect moves most, up or down. In, Ga and Zn count as bonded to O within 2.65, 2.35 and 2.5 Å, and to H within 2.45, 2.2 and 2.25, and H to O within 1.3.", "film's_making": "The film is modelled by 8 cubic, periodic and stoichiometric cells of 171 atoms, with no surface and no hydrogen of their own. A learned potential cooled each from a melt, at 10 K/ps from 1,900 to 700 K, at no pressure. r²SCAN relaxed the cells to zero pressure, though a cube keeps a shear stress of about 1 GPa, and aged them: it put a vacancy (neutral, and +2) or a proton at each O, or a hydride beside each metal atom, relaxed, undid that and relaxed again, and kept any form that was over 0.04 eV lower with no O–O or metal–metal bond. A wider search can still find lower ones. A sputtered or ALD film isn't made so, and its structure may differ.", "known_errors": "Against PySCF's r²SCAN with all electrons in 11 small molecules, the gradients at In, Ga and Zn were on average 10 to 12% too small with the usual potentials, and 2 to 4% with semicore ones, which free the next s and p shells. With either they were about 4% too small at O, and 3% too large at H. In four cells of amorphous InGaZnO₄, semicore potentials raised In's by 10%, Ga's by 9% and Zn's by 4%. No value here is corrected for that. In five defects' cells with the usual potentials, a cutoff of 600 eV or four k-points moved an element's in r²SCAN by under 1% on average. No larger cell was tried, and no second code has repeated a film.", "lab_check": "Against seven measured couplings of Zn, Ga and O in crystalline oxides and hydroxides, r²SCAN's median miss was 20%, which misses our bar of 15%, LAK's 20% and HSE06's 18%. r²SCAN's were 20 to 26% too small at three Ga, 43% at the one Zn, and up to 17% too large at three O. With semicore potentials, which we tried afterwards, its median miss was 18%. We found none at In or H, or in a film.", "series": "Quadrupole couplings: added H atoms in amorphous In–Ga–Zn oxide (In:Ga:Zn = 1:2:1)", "cell": {"name": "cell 4, site 139", "atoms_with_no_defect": "In18 Ga36 Zn18 O99", "side_Å": 12.97, "film's_density_g/cm³": 5.66}, "charge": "−1", "hydrogen_is": "H on metal", "atoms_within_4_Å_of_the_defect_or_described_below,_by_their_numbers_in_this_cell,_xyz_in_Å": "H 171: 0.00 0.00 0.00; Zn 71: 1.36 0.46 -0.57; Ga 30: -1.64 1.22 0.20; O 129: -2.38 -0.37 -0.34; O 139: -0.77 1.20 1.98; O 153: -1.14 2.17 -1.35; O 115: 2.18 -1.79 -0.87; O 83: 1.57 2.56 -0.37; O 127: 2.00 0.46 -2.53; In 10: -2.41 -2.25 0.54; Zn 54: 1.19 -3.20 0.07; O 104: 3.35 0.66 0.06; O 95: -0.77 -3.36 -0.26; Ga 45: 0.43 2.62 2.25; O 147: -1.93 -1.59 2.53; Ga 42: 0.05 3.50 -0.70; Ga 47: 1.94 -1.42 -2.69; Ga 29: -1.39 0.11 3.35; O 75: 0.15 -1.85 -3.14; O 109: 2.15 1.96 2.52; Ga 48: -3.31 -0.55 -1.93; O 76: -3.13 2.19 0.68; Zn 55: -0.98 -3.08 -2.22; O 94: -0.45 3.80 1.07", "about_this_form": ["This form came from a search for H on metal, which usually isn't the lowest at this charge: in r²SCAN a hydroxyl beside a metal–metal bond is often lower.", "The film doesn't go back once this defect is undone, so its changes include a lasting rearrangement."], "nuclei": [{"nucleus": "²H of atom 171", "is": "an H on metal", "neighbours_(and_how_many_O_each_metal_has)": "Zn at 1.55 Å (4 O), Ga at 2.06 Å (4 O); nearest O at 2.43 and 2.44 Å", "C_Q_MHz": {"r²SCAN": 0.075, "LAK": 0.077, "HSE06": 0.075}, "η": {"r²SCAN": 0.23, "LAK": 0.23, "HSE06": 0.24}}, {"nucleus": "¹⁷O of atom 127", "is": "the most changed O within 4 Å", "neighbours_(and_how_many_O_each_metal_has)": "Ga at 1.89 Å (4 O), Zn at 2.06 Å (4 O), In at 2.11 Å (5 O), In at 2.54 Å (6 O)", "from_the_defect_Å": 3.25, "in_the_perfect_film": "Ga at 1.86 Å (4 O), Zn at 2.06 Å (4 O), In at 2.12 Å (6 O)", "moved_from_there_Å": 0.18, "in_the_perfect_film_in_r²SCAN": {"C_Q_MHz": 3.93, "η": 0.55}, "C_Q_MHz": {"r²SCAN": 3.39, "LAK": 3.05, "HSE06": 3.62}, "η": {"r²SCAN": 0.55, "LAK": 0.56, "HSE06": 0.56}}, {"nucleus": "⁶⁷Zn of atom 71", "is": "the nearest metal to an H on metal", "neighbours": "O at 2.06, 2.10, 2.12 and 2.41 Å; H at 1.55 Å; nearest metal In at 2.88 Å", "from_the_defect_Å": 1.55, "in_the_perfect_film": "O at 1.90, 1.95, 2.06 and 2.08 Å; nearest metal Ga at 2.73 Å", "moved_from_there_Å": 0.22, "in_the_perfect_film_in_r²SCAN": {"C_Q_MHz": -24.0, "η": 0.25}, "C_Q_MHz": {"r²SCAN": -30.5, "LAK": -30.7, "HSE06": -32.0}, "η": {"r²SCAN": 0.33, "LAK": 0.33, "HSE06": 0.32}}], "other_atoms_within_4_Å": {"columns": "the atom (and its neighbours), its distance from the defect in Å, C_Q in MHz in the perfect film in r²SCAN, the same here in r²SCAN, LAK and HSE06, and η here in r²SCAN", "rows": ["Ga 30 (4 O and 1 H, was 5 O) 2.06 -25.0 -10.9 -10.8 -11.3 0.76", "O 129 (InGa2) 2.43 4.37 5.68 5.29 5.94 0.19", "O 139 (Ga3) 2.44 5.79 7.01 6.63 7.18 0.10", "O 153 (Ga3, was Ga2Zn) 2.80 5.57 5.11 4.82 5.30 0.88", "O 115 (GaZn3, was GaZn2) 2.95 4.97 4.20 3.97 4.30 0.48", "O 83 (InGaZn, was InGa2) 3.03 -3.81 -3.91 -3.69 -4.10 0.53", "In 10 (6 O) 3.34 205 179 176 187 0.62", "Zn 54 (4 O) 3.41 26.8 28.2 28.9 28.5 0.54", "O 104 (InGaZn2) 3.42 2.69 2.88 2.64 3.06 0.76", "O 95 (In2Zn2) 3.46 2.88 2.59 2.51 2.66 0.95", "Ga 45 (4 O) 3.48 24.4 26.7 26.7 27.4 0.10", "O 147 (In2GaZn) 3.56 -3.08 3.13 -2.88 3.23 0.96", "Ga 42 (4 O) 3.57 -21.9 -25.7 -25.9 -27.2 0.34", "Ga 47 (4 O) 3.60 -16.0 -14.8 -14.8 -15.6 0.39", "Ga 29 (4 O) 3.63 17.7 15.8 16.0 16.3 0.73", "O 75 (Ga2Zn) 3.64 5.57 5.83 5.41 6.04 0.38", "O 109 (Ga2Zn) 3.85 5.90 6.09 5.68 6.27 0.46", "Ga 48 (5 O) 3.87 21.5 10.6 10.7 11.0 0.92", "O 76 (GaZn2) 3.88 4.03 4.48 4.15 4.66 0.29", "Zn 55 (4 O) 3.92 19.3 16.7 17.0 16.9 0.78", "O 94 (Ga3) 3.97 6.04 5.77 5.43 5.95 0.46"]}, "run_times": ["r²SCAN ground state, with core levels and field gradients, in VASP, 2 runs (171 to 172 atoms): 696 to 1,137 s each on 16 vCPUs (AMD EPYC).", "LAK ground state, with core levels and field gradients, in VASP (172 atoms): 843 s on 16 vCPUs (AMD EPYC).", "HSE06 ground state, with core levels and field gradients, in VASP (172 atoms): 2,795 s on 16 vCPUs (Intel Xeon)."]}